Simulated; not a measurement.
{"material": "amorphous SiO₂/largely crystalline HfO₂ with an oxide layer of 75% Nb and 25% Ge", "family": "dipole layers between amorphous silica and largely crystalline hafnia", "design": {"dopant": "Ge", "codopant": "Nb", "share": 75}, "added_cations_1e14_per_cm2": {"Ge": 1.81, "Nb": 5.44}, "method": "Learned potentials made this structure. NEP89 quenched the two films, and PET-MAD relaxed them, and then, with every mass set to 25 u, melted the middle of the stack at 5000 K, held it at 3200 K for 4.5 ps, cooled it to 1400 K in 9 ps and then to 100 K, and relaxed it. r²SCAN at 500 eV (PAW, Γ point, dipole correction) then relaxed it for up to 12 steps, towards 0.12 eV/Å. Atoms tagged 0 stayed where the potentials put them, and those tagged 2 moved as one body. The undoped stacks' and crystalline oxides' values were calculated beforehand in the DFT code, with the same PAW files. A threshold shift is the vacuum step of a blank, which is the same stack with a layer of HfO₂, less this stack's.", "check_against_measurements": "This method missed its check: for six elements, differences between mean shifts were 0.32 V off, where 0.25 was allowed and predicting no change gives 0.44. That supports a large change's direction, and not its size. The other quantities are unchecked. No measured shift was compared for Ge. No measured shift was compared for Nb.", "limits": "There is no silicon channel, gate metal or fixed charge, and the layer was put at the interface by hand. The potentials have no explicit long-range electrostatics. PET-MAD's energies favour large dipoles more than r²SCAN's do, so it probably exaggerates differences between layers. The slab's free faces can set its gap. The melt's height is fixed by an assumed volume for each oxide, which the added thickness mostly repeats.", "note": "This is one small glass. Its step scatters from glass to glass by 0.6 to 1.2 V, depending on the layer, so only the mean of many is a prediction. A state's shares are as the DFT code divides it among the atoms, and another division would give other shares.", "zero_of_the_shifts": "The blank only adds HfO₂ to HfO₂, which should shift nothing, yet its vacuum step lies 0.26 ± 0.05 V from that of the stack with no layer, for an unknown cause. So the zero of these shifts is unsure by about that much, and those from the blank were mostly more negative than the measured ones. This layer's mean shift is negative from the blank and positive from the stack with no layer, so the calculation doesn't show which way it moves a threshold.", "threshold_shift_of_all_cells_V": {"mean": -0.16, "standard_error": 0.061, "cells": 126, "mean_from_the_stack_with_no_layer": 0.1}, "r2SCAN": {"vacuum_step_hafnia_less_silica_eV": -1.696, "slab_gap_eV": 3.287, "highest_filled_state_shares": {"Si": 0.0, "O": 0.94, "Hf": 0.03, "Nb": 0.02, "Ge": 0.01}, "lowest_empty_state_shares": {"Si": 0.0, "O": 0.3, "Hf": 0.02, "Nb": 0.67, "Ge": 0.0}, "threshold_shift_V": 0.304, "largest_force_left_eV_per_angstrom": 0.09, "dopants": {"Ge": {"effective_coordination_number": 5.35, "oxygen_bond_angstrom": 1.864, "share_of_its_oxygens_on_Si": 0.0, "share_of_its_oxygens_on_Hf": 0.9}, "Nb": {"effective_coordination_number": 4.4, "oxygen_bond_angstrom": 1.894, "share_of_its_oxygens_on_Si": 0.32, "share_of_its_oxygens_on_Hf": 0.41}}, "Si_O_Si_bridges": 44, "oxygens_on_one_Si": 8, "O_O_bonds": 0}, "structure_from_the_learned_potentials": {"cell_angstrom": [10.5, 10.5, 30.0], "elements": "Si O O O O O O O O O Si Si O Si O O O O O Si O O Si Si Si O O Si O O O O O Si Si Si Si O O O Si O Si O O Si O Si O O O O O O O Si Si O O Si O Si Si O O Si O O O O O Si Hf Hf O Hf Hf O O O Hf O Hf O O O O O O O O O O O Hf Hf O O O O O O O O O O O Hf O O O Hf O Hf Hf O Hf O O Hf O Hf Hf O O Hf O O Hf O O Hf Hf O Hf O O O Hf O Hf O O Hf Nb O O O O O Nb O Ge O O O O Ge O O Nb O O O O O O O Nb Nb Nb", "tags": "010010000000111110100001100110100011110101010110101010110010011000011110111212122212222222211122112221121221121212111212122211122111212111121221111111111111111111111111111", "positions_angstrom": [[1.001, 0.464, 6.434], [0.527, 9.287, 10.315], [0.733, 9.462, 5.807], [10.414, 1.648, 6.092], [2.494, 8.652, 11.837], [9.079, 9.995, 8.771], [3.467, 5.588, 7.646], [7.79, 6.24, 5.446], [2.524, 7.428, 5.821], [0.857, 7.606, 7.759], [3.625, 1.691, 6.897], [9.263, 5.832, 6.028], [9.324, 1.823, 12.543], [3.97, 9.337, 11.791], [1.87, 6.142, 19.246], [6.545, 2.323, 12.433], [7.159, 6.608, 11.742], [1.061, 4.887, 7.995], [1.034, 0.367, 12.363], [0.24, 6.236, 8.388], [2.949, 3.075, 7.384], [9.174, 3.035, 8.125], [0.988, 7.881, 6.156], [6.576, 5.649, 10.565], [9.298, 5.102, 13.64], [4.939, 6.402, 5.498], [7.831, 2.153, 6.068], [0.239, 1.646, 11.738], [0.416, 6.09, 10.038], [4.55, 7.909, 7.578], [4.979, 1.984, 10.284], [6.599, 3.22, 8.125], [0.977, 0.293, 8.04], [2.572, 4.368, 8.258], [8.076, 2.747, 12.078], [0.034, 10.456, 9.304], [0.992, 9.294, 11.874], [7.341, 9.051, 10.602], [10.41, 6.859, 5.436], [5.228, 8.399, 12.203], [3.802, 6.824, 6.613], [8.034, 2.538, 10.451], [9.294, 2.764, 6.502], [7.75, 4.921, 9.707], [5.089, 1.95, 6.23], [6.814, 8.196, 11.873], [2.614, 4.26, 9.867], [7.906, 3.385, 9.102], [8.289, 4.248, 12.647], [3.947, 0.714, 8.131], [3.803, 0.041, 12.862], [9.305, 6.053, 7.653], [10.453, 1.303, 10.183], [6.349, 5.993, 7.608], [2.758, 5.629, 12.264], [5.306, 2.945, 11.546], [7.565, 9.588, 9.102], [6.233, 4.165, 5.671], [10.438, 8.509, 12.826], [6.339, 5.727, 6.001], [6.504, 0.295, 8.876], [4.966, 0.616, 9.393], [9.098, 8.222, 13.73], [2.498, 0.951, 5.986], [7.126, 8.416, 8.083], [6.422, 2.822, 6.538], [9.533, 4.225, 5.776], [0.146, 5.226, 12.727], [5.677, 6.808, 9.809], [4.065, 2.975, 12.604], [4.352, 9.936, 10.327], [5.906, 7.376, 8.313], [1.937, 2.666, 20.419], [8.871, 2.682, 20.385], [7.134, 1.622, 20.709], [8.873, 7.029, 24.135], [5.401, 8.136, 20.514], [1.87, 8.284, 22.551], [3.96, 6.803, 20.094], [1.873, 0.309, 22.746], [3.622, 9.696, 23.035], [5.372, 8.284, 22.553], [7.146, 0.122, 19.279], [0.125, 5.88, 24.559], [3.622, 3.073, 24.506], [8.872, 5.557, 22.749], [0.122, 8.319, 24.508], [5.371, 3.033, 22.55], [7.118, 3.072, 24.505], [7.122, 8.322, 24.51], [3.624, 0.633, 24.559], [8.487, 3.75, 18.667], [0.127, 4.188, 20.581], [5.395, 9.429, 19.043], [3.622, 4.444, 23.035], [0.122, 9.694, 23.037], [3.573, 4.219, 20.902], [7.726, 8.767, 13.064], [0.123, 3.071, 24.504], [7.121, 0.632, 24.564], [1.873, 3.034, 22.55], [0.481, 2.411, 16.715], [8.911, 1.227, 18.837], [3.623, 5.882, 24.562], [1.948, 9.217, 18.993], [8.871, 8.284, 22.553], [5.374, 0.308, 22.745], [0.189, 0.098, 19.204], [6.66, 5.832, 17.291], [5.371, 5.558, 22.746], [0.263, 4.688, 17.667], [7.122, 9.695, 23.039], [0.123, 1.65, 20.675], [1.874, 7.029, 24.133], [5.396, 2.836, 20.451], [7.172, 4.158, 20.897], [7.272, 5.313, 19.127], [8.871, 0.308, 22.75], [7.177, 9.393, 20.948], [5.373, 1.78, 24.133], [7.014, 6.926, 20.331], [8.872, 1.78, 24.134], [5.372, 7.03, 24.135], [7.121, 5.883, 24.559], [3.616, 9.305, 20.935], [3.57, 0.082, 19.144], [6.617, 3.162, 16.685], [0.123, 0.632, 24.56], [1.873, 1.781, 24.133], [0.067, 9.39, 20.862], [0.026, 10.257, 17.197], [1.97, 7.877, 20.434], [7.121, 4.445, 23.034], [1.871, 1.227, 18.943], [0.123, 4.445, 23.034], [5.519, 1.533, 18.838], [3.786, 5.519, 17.436], [9.078, 6.316, 19.021], [8.909, 7.966, 20.398], [1.875, 5.559, 22.743], [9.28, 3.331, 16.737], [3.618, 8.323, 24.505], [8.871, 3.034, 22.551], [2.023, 3.55, 16.746], [3.238, 5.822, 14.175], [5.308, 4.39, 19.064], [2.464, 2.065, 14.921], [4.124, 3.013, 16.724], [5.605, 4.468, 11.107], [9.328, 4.345, 15.058], [5.337, 4.677, 16.635], [5.355, 1.273, 14.881], [0.178, 5.496, 19.29], [8.728, 9.222, 18.843], [3.708, 1.596, 20.629], [8.799, 1.498, 15.758], [0.158, 6.903, 20.685], [3.519, 5.212, 19.231], [2.053, 4.856, 15.215], [3.08, 7.474, 14.575], [5.438, 1.462, 16.797], [9.108, 9.034, 15.137], [8.915, 6.641, 13.965], [3.993, 0.36, 17.162], [6.971, 0.14, 17.139], [2.5, 3.715, 18.771], [4.969, 5.17, 14.845], [1.091, 3.017, 11.731], [1.373, 4.89, 11.293], [8.877, 10.353, 16.469], [3.817, 1.595, 13.892]]}, "structure_after_r2SCAN": {"cell_angstrom": [10.5, 10.5, 30.0], "elements": "Si O O O O O O O O O Si Si O Si O O O O O Si O O Si Si Si O O Si O O O O O Si Si Si Si O O O Si O Si O O Si O Si O O O O O O O Si Si O O Si O Si Si O O Si O O O O O Si Hf Hf O Hf Hf O O O Hf O Hf O O O O O O O O O O O Hf Hf O O O O O O O O O O O Hf O O O Hf O Hf Hf O Hf O O Hf O Hf Hf O O Hf O O Hf O O Hf Hf O Hf O O O Hf O Hf O O Hf Nb O O O O O Nb O Ge O O O O Ge O O Nb O O O O O O O Nb Nb Nb", "tags": "010010000000111110100001100110100011110101010110101010110010011000011110111212122212222222211122112221121221121212111212122211122111212111121221111111111111111111111111111", "positions_angstrom": [[1.001, 0.464, 6.434], [0.61, 9.284, 10.287], [0.733, 9.462, 5.807], [10.414, 1.648, 6.092], [2.592, 8.684, 11.868], [9.079, 9.995, 8.771], [3.467, 5.588, 7.646], [7.79, 6.24, 5.446], [2.524, 7.428, 5.821], [0.857, 7.606, 7.759], [3.625, 1.691, 6.897], [9.263, 5.832, 6.028], [9.356, 1.779, 12.531], [4.078, 9.338, 11.809], [2.492, 6.066, 19.206], [6.574, 2.318, 12.411], [7.237, 6.606, 11.723], [1.061, 4.887, 7.995], [1.084, 0.359, 12.346], [0.24, 6.236, 8.388], [2.949, 3.075, 7.384], [9.174, 3.035, 8.125], [0.988, 7.881, 6.156], [6.621, 5.67, 10.55], [9.443, 5.061, 13.646], [4.939, 6.402, 5.498], [7.831, 2.153, 6.068], [0.28, 1.635, 11.726], [0.461, 6.1, 10.032], [4.55, 7.909, 7.578], [4.99, 2.003, 10.271], [6.599, 3.22, 8.125], [0.977, 0.293, 8.04], [2.572, 4.368, 8.258], [8.124, 2.732, 12.094], [0.042, 10.442, 9.304], [1.076, 9.291, 11.848], [7.4, 9.068, 10.618], [10.41, 6.859, 5.436], [5.33, 8.389, 12.211], [3.802, 6.824, 6.613], [8.057, 2.565, 10.463], [9.294, 2.764, 6.502], [7.776, 4.929, 9.685], [5.089, 1.95, 6.23], [6.921, 8.196, 11.896], [2.663, 4.235, 9.854], [7.906, 3.385, 9.102], [8.367, 4.202, 12.729], [3.947, 0.714, 8.131], [4.005, 0.055, 12.878], [9.305, 6.053, 7.653], [10.455, 1.284, 10.182], [6.349, 5.993, 7.608], [2.883, 5.578, 12.229], [5.343, 2.968, 11.517], [7.565, 9.588, 9.102], [6.233, 4.165, 5.671], [10.539, 8.442, 12.76], [6.339, 5.727, 6.001], [6.504, 0.295, 8.876], [4.972, 0.624, 9.39], [9.244, 8.156, 13.718], [2.498, 0.951, 5.986], [7.126, 8.416, 8.083], [6.422, 2.822, 6.538], [9.533, 4.225, 5.776], [0.24, 5.247, 12.697], [5.701, 6.817, 9.813], [4.162, 2.995, 12.645], [4.41, 9.931, 10.334], [5.906, 7.376, 8.313], [2.558, 2.602, 20.358], [9.483, 2.608, 20.324], [7.75, 1.553, 20.669], [9.502, 6.941, 24.068], [6.015, 8.07, 20.45], [2.499, 8.196, 22.484], [4.574, 6.744, 20.033], [2.502, 0.221, 22.678], [4.251, 9.608, 22.967], [6.001, 8.196, 22.486], [7.73, 0.073, 19.227], [0.754, 5.792, 24.491], [4.251, 2.985, 24.438], [9.502, 5.469, 22.682], [0.752, 8.231, 24.44], [6.0, 2.945, 22.482], [7.747, 2.984, 24.438], [7.751, 8.234, 24.443], [4.253, 0.545, 24.492], [9.062, 3.664, 18.604], [0.736, 4.127, 20.517], [5.996, 9.376, 18.993], [4.252, 4.356, 22.967], [0.752, 9.606, 22.97], [4.188, 4.15, 20.844], [7.857, 8.726, 13.094], [0.752, 2.983, 24.436], [7.75, 0.544, 24.497], [2.502, 2.946, 22.482], [1.0, 2.332, 16.719], [9.516, 1.138, 18.783], [4.252, 5.794, 24.494], [2.571, 9.156, 18.937], [9.501, 8.196, 22.486], [6.003, 0.22, 22.678], [0.83, 0.043, 19.111], [7.256, 5.739, 17.187], [6.0, 5.47, 22.679], [0.851, 4.632, 17.606], [7.751, 9.606, 22.972], [0.746, 1.588, 20.598], [2.503, 6.941, 24.066], [6.016, 2.779, 20.385], [7.797, 4.094, 20.824], [7.868, 5.252, 19.03], [9.5, 0.22, 22.683], [7.802, 9.318, 20.879], [6.002, 1.691, 24.066], [7.612, 6.862, 20.228], [9.501, 1.692, 24.067], [6.001, 6.941, 24.068], [7.75, 5.795, 24.492], [4.234, 9.232, 20.878], [4.186, 0.024, 19.085], [7.182, 3.099, 16.597], [0.752, 0.544, 24.492], [2.503, 1.693, 24.065], [0.651, 9.337, 20.768], [0.616, 10.143, 17.12], [2.593, 7.804, 20.366], [7.75, 4.357, 22.967], [2.489, 1.178, 18.866], [0.752, 4.357, 22.966], [6.141, 1.503, 18.784], [4.406, 5.503, 17.38], [9.679, 6.246, 18.963], [9.512, 7.911, 20.301], [2.504, 5.471, 22.675], [9.794, 3.24, 16.682], [4.248, 8.235, 24.437], [9.501, 2.946, 22.483], [2.56, 3.446, 16.719], [3.654, 5.673, 14.054], [5.909, 4.339, 19.016], [2.942, 1.925, 15.043], [4.708, 2.987, 16.648], [5.651, 4.492, 11.106], [9.677, 4.284, 15.029], [5.882, 4.644, 16.511], [5.842, 1.18, 14.827], [0.79, 5.434, 19.218], [9.271, 9.141, 18.712], [4.324, 1.53, 20.57], [9.346, 1.394, 15.77], [0.771, 6.86, 20.602], [4.14, 5.147, 19.165], [2.537, 4.732, 15.177], [3.5, 7.31, 14.491], [6.044, 1.418, 16.72], [9.421, 8.955, 15.118], [9.013, 6.585, 13.993], [4.587, 0.331, 17.13], [7.515, 0.093, 17.104], [3.125, 3.65, 18.714], [5.432, 5.079, 14.723], [1.105, 3.019, 11.701], [1.452, 4.892, 11.277], [9.424, 10.244, 16.487], [4.245, 1.565, 13.929]]}, "run_times": ["melt and quench of 2 cells with the learned potential PET-MAD, 64 runs (171 atoms): 3,231 to 6,951 s each on 4 vCPUs (AMD EPYC).", "r²SCAN relaxation, 127 runs (171 atoms): 97 to 907 s each on 16 vCPUs (AMD EPYC, Intel Xeon).", "HSE06 single point, 4 runs (171 atoms): 388 to 1,281 s each on 16 vCPUs (AMD EPYC, Intel Xeon)."]}